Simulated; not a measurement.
{"formula": "MnCr2MoO8", "space_group": "Cmmm", "property": "band gap", "method": {"name": "HSE06, without phonons or spin–orbit coupling", "program": "dft", "known_error": "In our tests HSE06 and r²SCAN disagreed on which magnets are half-metals, as on Co₂MnSi and Co₂FeSi, and we have no test of one spin's gap against measurement."}, "notes": ["HSE06 exaggerates a metal's splitting of the spins, and can make a half-metal of one that really has no such gap, or no moments.", "The calculation keeps the crystal's symmetry, so it could miss a gap that needs orbitals or charges to order, or atoms to pair.", "Spin–orbit coupling, which is left out, can open a gap in a partly filled 4d or 5d shell.", "An atomic sphere holds only a third to three quarters of a 4d or 5d ion's spin.", "The remaining notes are on the crystal's structure and ground state.", "r²SCAN+U can choose the wrong magnetic order, or give one to a crystal that really has none."], "caution": "The crystal's structure or ground state is in some doubt; see the notes after the results.", "values": {"band_gap_eV": 0.0, "gap_of_one_spin_eV": 1.74, "sizes_of_the_largest_moments_within_atomic_spheres_μB": {"Mn": 2.75, "Cr": 2.34, "Mo": 0.12}}, "structure": {"cell": {"a": 6.33, "b": 6.382, "c": 5.951}, "sites": [["Mn", "2a", 0, 0, 0], ["Cr", "4l", 0, 0.5, 0.2427], ["Mo", "2d", 0, 0, 0.5], ["O", "4g", 0.303, 0, 0], ["O", "4h", 0.3038, 0, 0.5], ["O", "8n", 0, 0.1947, 0.2452]], "relaxed_in": "r²SCAN+U (U = 1.7 eV on Mn, 1 eV on Cr and 2.7 eV on Mo)", "starting_structure": "a calculated one from the Alexandria database"}, "ground_state": {"method": "r²SCAN+U", "program": "dft", "energy_above_hull_meV_per_atom": 38, "band_gap_eV": 0.0, "magnetic_order": "ferromagnetic"}, "notes_on_the_results": {"notes": ["The valence and conduction bands overlap, by at least 0.03 eV.", "It is a half-metal in HSE06: the minority spin has a gap of 1.74 eV, with the Fermi level about 1.2 eV above the gap's lower edge.", "In r²SCAN+U it is a half-metal too.", "The remaining notes are on the crystal's structure and ground state.", "The crystal comes out as a metal with its U, which suits insulators: a U favours moments, and an order of charges or orbitals that would open a gap can be missed."]}, "run_times": {"this_property": ["HSE06 single point with band energies, 2 runs (12 atoms, 108 k-points, bands at 15 k-points, spin-polarised): 6.6 to 7.2 min each on 16 vCPUs (AMD EPYC).", "PBEsol+U single point, 6 runs (12 atoms, 32 k-points, spin-polarised): 7 to 11 s each on 4 vCPUs (AMD EPYC), summing to 55 s.", "PBEsol+U search for the lowest filling of the orbitals (12 atoms, 32 k-points, spin-polarised, light settings): 23 s on 4 vCPUs (AMD EPYC).", "Together these used 3.8 vCPU-hours."]}}